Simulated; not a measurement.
{"subject": "A step of wet etching: the In–O bond of In(OH)₂(H₂O)–OGa(OH)₂(H₂O), attacked in water by H₃PO₄, with 3 further water molecules", "context": "The cluster is a free molecule that stands for one site of an oxide of In, Ga, Zn or Sn, such as IGZO or ITO, with no lattice to hold it. A metal starts with at most four neighbours here, fewer than it has in many solids, and so may react far more easily than its film. Its levels include its uptake of water, which is taken to be fast, so they aren't like for like with a nonmetal's. It can take up only the case's own few waters, which it shares with any second metal, so it may still have too few. The etchant is met in hot phosphoric acid. Clusters and etchants are crossed systematically, so this needn't be a workable etch, and one step's rate isn't a film's etch rate.", "cluster_smiles": "[OH][Ga]([OH])(<-[OH2])[O:2][In:1]([OH])([OH])<-[OH2]", "etchant_smiles": "[OH:3]P(O)(O)=O", "numbered_atoms": "1 is the centre, 2 leaves it, and 3 or an atom like it attacks. Protons on N, O, S and halogens are free to move, so the names are of the starting forms.", "total_charge": 0, "method": {"search": "A learned potential (OrbMol-v2), with a correction for the solvent that we fitted to DFT, searched at random for the complexes, intermediates and saddles, with protons passing directly or by way of the other molecules. It kept only paths on which the named etchant breaks the named bond, though a water may bind the centre too, and which leave the cluster's other bonds whole. So an attack by another of the molecules, on another bond or on a capping group may be faster. It also left out structures with a further bridge to a metal, which can be much lower. Most of that search ran on a quicker network that we taught to copy the potential, which then refined the lowest. A second search tried more of the waters on each metal, and other ways of sharing them and their protons, at the minima and saddles of the likelier paths, and a third did so again at those that then seemed to decide the barrier. DFT converged those that seemed clearly lower, and ωB97M-V chose among them. B3LYP-D4 binds each of a metal's ligands about 10 kJ/mol more weakly than ωB97M-V. That, and its liking for H₃O⁺, were then allowed for in choosing those forms, the paths and the side wells. All structures are closed shells, so no path by way of radicals, or of the solid's own electrons and holes, was searched.", "structures_and_vibrations": "B3LYP-D4 in PySCF, in a C-PCM continuum of water with SMD's radii (but at least 2 Å for metals), then converged the lowest candidates, followed each saddle downhill to both its ends by relaxations in short steps, and gave the vibrations, by differences of its forces. Its basis is def2-SVP on H to F, and def2-TZVP on heavier atoms without the main groups' f functions, with diffuse functions on N, chalcogens and halogens. Every structure, vibration and energy here is from DFT or beyond. ", "energies": "Final energies are single points by PySCF, in the def2-TZVPD basis with density fitting, in SMD's continuum of water at 25 °C, with SMD18's radii for Br and I and at least 2 Å for each metal. Elements past Kr have def2's scalar-relativistic core potentials, and there is no other relativity, no spin–orbit coupling and no counterpoise correction. The second continuum is C-PCM, with 1.2 times the van der Waals radii (1.32 Å for H, and at least 2.4 Å for metals) and no surface tensions. The values in a vacuum are on the same structures. There most ions with two or more negative charges don't bind their last electrons, which only the basis holds in. CCSD(T) is a composite estimate of its basis limit in a vacuum, with ωB97M-V's solvation energy added: Hartree–Fock in quadruple zeta, MP2's correlation extrapolated from triple and quadruple zeta (both by PySCF), and Psi4's DLPNO-CCSD(T) less its local MP2 in triple zeta, with its normal cut-offs, but for a tight one on pairs and looser ones on triples. The bases are jun-cc-pV(n+d)Z for H, B to F and Al to Cl, cc-pwCVnZ for the d block, and aug-cc-pwCVnZ less its highest diffuse shell for the heavier p block, with core potentials from Cu on. The d block's outer cores and the heavier p block's d shells are correlated, and other cores are frozen. On 14 small reactions of ours, the local approximation was 0.014 eV (0.6% of their mean size) from canonical CCSD(T) on average, and at most 0.04 eV (3%), and bound every complex a little too weakly.", "charges_and_bond_orders": "Charges, Wiberg's bond orders (both in intrinsic atomic orbitals) and frontier levels are ωB97M-V's in SMD. Atoms are numbered by their lines in that point's own structure, and angles are in degrees.", "free_energies": "A free energy adds to each method's energy the zero-point and thermal terms of a rigid rotor and harmonic oscillator, with Grimme's free-rotor entropy for soft modes, at 1 mol/L. Each state is the lowest arrangement that was found for it, with no symmetry number or entropy of conformers, so values are for one bond. Changes of conformer and of hydrogen bonds, the moves of protons away from an intermediate's centre or within the reactants' and products' complexes, and a metal's uptake of water are all taken to be fast.", "barriers_and_rates": "The barrier is the largest rise in free energy along the path, from the separate reactants, their complex, or any intermediate that is reached before that rise's top. B3LYP-D4, with estimated thermal terms, judges which minima off the path are so reached. But where such a minimum seemed deep enough to raise the barrier, and its way in lay within about 30 kJ/mol of that top, ωB97M-V at 25 °C settles it for all methods. Every method's barrier is along the path that is lowest by ωB97M-V, which needn't be its own lowest. Rates are Eyring's, with no tunnelling or recrossing. The continuum is that of pure water at 25 °C at every temperature, which is a rough stand-in for a hot or concentrated bath, and its own entropy is counted in the energy. Bringing molecules together costs a gas's entropy here, so a barrier from the separate reactants probably grows too fast with temperature, by roughly 15 kJ/mol in 100 K, and these rates give no reliable activation energy."}, "known_errors": "These calculations missed their check against measurements, in every method. On 31 measured rates of molecules in water, ωB97M-V's barriers are 13 kJ/mol (17%) off on average, which is over a hundredfold in rate. It orders 49 of 53 clearly different pairs of molecules' rates rightly, but its differences are about as far off as the measured ones are large. Against 19 etch rates of Si, Ge and their compounds, each taken as one site's barrier, it's 27 kJ/mol (30%) off, and orders only 16 of 21 clear pairs rightly, so it doesn't predict selectivities. Its 22 activation energies are 30 kJ/mol (51%) too low on average. No molecule tested an oxidation, fluoride's attack on Si, or any bond of Si or Ge but Si–O, and nothing tested HfO₂, ZrO₂, a low-k film or any III–V compound but AlN. For metals, ωB97M-V's barriers are 15 kJ/mol (29%) too low on average for eight exchanges on dissolved Al and Ga. Against nine etch rates of metals' oxides they are 44 (54%) too low, and order only 8 of 14 clear pairs rightly. In our own tests, three new searches in place of the one, with an earlier and less thorough way of following them up, moved 102 barriers by 4 kJ/mol (6%) on average, 13 of them by over 10, and by at most 26. Converging and vibrating the structures again in a triple-zeta basis on every atom moved 21 smaller cases' barriers by 1.2 kJ/mol (1.4%) on average, and by at most 4. The forces leave out the grid's response. Adding it, on a finer grid, moved 34 structures' free energies by 0.3 kJ/mol on average (0.4% of a typical barrier), and by at most 3.", "separate_reactants": {"about": "The zero of every level is the cluster alone at 1 mol/L, and the etchant together with its waters at 1 mol/L, each in the continuum. The cluster's form has OH(Ga) and OH(Ga)(In) in place of the named form's O(Ga)(In) and OH₂(Ga), since none was found that is clearly lower by ωB97M-V. Its metal has taken up no more water there, so the other levels include any that it then binds.", "cluster": {"centre": "In6", "centre's_charge": 1.69, "centre's_neighbours": [{"atoms": "In6–O5", "group": "OH(Ga), which leaves", "length_ang": 2.148, "bond_order": 0.37, "charge": -0.87, "hydrogen_bonds_accepted": 0}, {"atoms": "In6–O7", "group": "OH", "length_ang": 2.02, "bond_order": 0.67, "charge": -0.96, "hydrogen_bonds_accepted": 0, "angle_from_the_leaving_atom": 115}, {"atoms": "In6–O8", "group": "OH", "length_ang": 2.031, "bond_order": 0.64, "charge": -1.0, "hydrogen_bonds_accepted": 0, "angle_from_the_leaving_atom": 100}, {"atoms": "In6–O9", "group": "OH₂", "length_ang": 2.21, "bond_order": 0.32, "charge": -0.75, "hydrogen_bonds_accepted": 0, "angle_from_the_leaving_atom": 90}], "highest_filled_eV": -10.788, "lowest_empty_eV": -0.016}, "etchant_with_its_waters": {"molecules": "H₃PO₄ + 3 H₂O", "highest_filled_eV": -11.023, "imaginary_modes_counted_as_real_per_cm": ["14i"]}}, "mechanism": "binding first: the metal takes a new group, beside its waters or in place of one, and the bond breaks afterwards", "lowest_path_found": [{"point": "the reactants' complex", "molecules": "GaInH₁₃O₉⁺ + H₂PO₄⁻ + H₂O", "free_energy_at_25_C_kJ_per_mol": {"ωB97M-V": -84.2, "PBE0-D3(BJ)": -80.7, "r²SCAN-D4": -94.4, "LC-ωPBE-D3(BJ)": -81.3, "ωB97M-V in C-PCM": -87.4}, "energy_without_thermal_terms_by_ωB97M-V_kJ_per_mol": -169.3, "centre": "In6", "centre's_charge": 1.61, "centre's_neighbours": [{"atoms": "In6–O5", "group": "OH(Ga), which leaves", "length_ang": 2.15, "bond_order": 0.38, "charge": -0.87, "hydrogen_bonds_accepted": 0}, {"atoms": "In6–O7", "group": "OH₂", "length_ang": 2.268, "bond_order": 0.28, "charge": -0.73, "hydrogen_bonds_accepted": 0, "angle_from_the_leaving_atom": 82}, {"atoms": "In6–O8", "group": "OH", "length_ang": 2.059, "bond_order": 0.6, "charge": -0.99, "hydrogen_bonds_accepted": 0, "angle_from_the_leaving_atom": 172}, {"atoms": "In6–O9", "group": "OH₂", "length_ang": 2.272, "bond_order": 0.28, "charge": -0.73, "hydrogen_bonds_accepted": 0, "angle_from_the_leaving_atom": 91}, {"atoms": "In6–O16", "group": "OH₂", "length_ang": 2.245, "bond_order": 0.29, "charge": -0.74, "hydrogen_bonds_accepted": 0, "angle_from_the_leaving_atom": 83}, {"atoms": "In6–O17", "group": "OH₂", "length_ang": 2.28, "bond_order": 0.28, "charge": -0.74, "hydrogen_bonds_accepted": 0, "angle_from_the_leaving_atom": 88}]}, {"point": "saddle 1", "what": "Between the two ends of its descents, In6–O13 forms.", "unstable_mode_per_cm": "73i", "that_mode_mostly_changes": ["In6–O13"], "free_energy_at_25_C_kJ_per_mol": {"ωB97M-V": -58.6, "PBE0-D3(BJ)": -43.3, "r²SCAN-D4": -65.1, "LC-ωPBE-D3(BJ)": -46.7, "ωB97M-V in C-PCM": -81.3}, "energy_without_thermal_terms_by_ωB97M-V_kJ_per_mol": -148.9, "centre": "In6", "centre's_charge": 1.55, "centre's_neighbours": [{"atoms": "In6–O5", "group": "OH(Ga), which leaves", "length_ang": 2.134, "bond_order": 0.38, "charge": -0.85, "hydrogen_bonds_accepted": 0}, {"atoms": "In6–O7", "group": "OH₂", "length_ang": 2.344, "bond_order": 0.25, "charge": -0.74, "hydrogen_bonds_accepted": 0, "angle_from_the_leaving_atom": 85}, {"atoms": "In6–O8", "group": "OH", "length_ang": 2.047, "bond_order": 0.62, "charge": -0.98, "hydrogen_bonds_accepted": 0, "angle_from_the_leaving_atom": 171}, {"atoms": "In6–O9", "group": "OH₂", "length_ang": 2.332, "bond_order": 0.25, "charge": -0.75, "hydrogen_bonds_accepted": 0, "angle_from_the_leaving_atom": 93}, {"atoms": "In6–O13", "group": "O(P)", "length_ang": 2.575, "bond_order": 0.19, "charge": -1.04, "hydrogen_bonds_accepted": 1, "angle_from_the_leaving_atom": 82}, {"atoms": "In6–O15", "group": "OH₂", "length_ang": 2.342, "bond_order": 0.24, "charge": -0.73, "hydrogen_bonds_accepted": 0, "angle_from_the_leaving_atom": 86}, {"atoms": "In6–O17", "group": "OH₂", "length_ang": 2.373, "bond_order": 0.23, "charge": -0.74, "hydrogen_bonds_accepted": 0, "angle_from_the_leaving_atom": 83}]}, {"point": "intermediate 1", "what": "an intermediate with the bond whole, and a new group other than water on the metal", "molecules": "GaInH₁₃PO₁₂ + 2 H₂O", "free_energy_at_25_C_kJ_per_mol": {"ωB97M-V": -104.2, "PBE0-D3(BJ)": -97.4, "r²SCAN-D4": -111.2, "LC-ωPBE-D3(BJ)": -102.5, "ωB97M-V in C-PCM": -120.7}, "energy_without_thermal_terms_by_ωB97M-V_kJ_per_mol": -179.6, "centre": "In6", "centre's_charge": 1.59, "centre's_neighbours": [{"atoms": "In6–O5", "group": "OH(Ga), which leaves", "length_ang": 2.203, "bond_order": 0.32, "charge": -0.85, "hydrogen_bonds_accepted": 0}, {"atoms": "In6–O4", "group": "OH₂", "length_ang": 2.247, "bond_order": 0.3, "charge": -0.74, "hydrogen_bonds_accepted": 0, "angle_from_the_leaving_atom": 176}, {"atoms": "In6–O7", "group": "OH", "length_ang": 2.073, "bond_order": 0.57, "charge": -1.01, "hydrogen_bonds_accepted": 0, "angle_from_the_leaving_atom": 92}, {"atoms": "In6–O8", "group": "OH₂", "length_ang": 2.265, "bond_order": 0.28, "charge": -0.73, "hydrogen_bonds_accepted": 0, "angle_from_the_leaving_atom": 84}, {"atoms": "In6–O14", "group": "O(P)", "length_ang": 2.124, "bond_order": 0.39, "charge": -1.02, "hydrogen_bonds_accepted": 0, "angle_from_the_leaving_atom": 92}, {"atoms": "In6–O15", "group": "OH₂", "length_ang": 2.263, "bond_order": 0.28, "charge": -0.74, "hydrogen_bonds_accepted": 0, "angle_from_the_leaving_atom": 89}]}, {"point": "saddle 2", "what": "Between the two ends of its descents, In6–O5 breaks.", "unstable_mode_per_cm": "83i", "that_mode_mostly_changes": ["O5–In6"], "free_energy_at_25_C_kJ_per_mol": {"ωB97M-V": -60.6, "PBE0-D3(BJ)": -52.8, "r²SCAN-D4": -72.8, "LC-ωPBE-D3(BJ)": -57.2, "ωB97M-V in C-PCM": -81.3}, "energy_without_thermal_terms_by_ωB97M-V_kJ_per_mol": -134.2, "centre": "In6", "centre's_charge": 1.59, "centre's_neighbours": [{"atoms": "In6–O5", "group": "OH(Ga), which leaves", "length_ang": 2.762, "bond_order": 0.11, "charge": -0.86, "hydrogen_bonds_accepted": 1}, {"atoms": "In6–O7", "group": "OH₂", "length_ang": 2.168, "bond_order": 0.36, "charge": -0.74, "hydrogen_bonds_accepted": 0, "angle_from_the_leaving_atom": 87}, {"atoms": "In6–O8", "group": "OH₂", "length_ang": 2.317, "bond_order": 0.26, "charge": -0.74, "hydrogen_bonds_accepted": 0, "angle_from_the_leaving_atom": 59}, {"atoms": "In6–O9", "group": "OH₂", "length_ang": 2.321, "bond_order": 0.25, "charge": -0.71, "hydrogen_bonds_accepted": 0, "angle_from_the_leaving_atom": 132}, {"atoms": "In6–O13", "group": "O(P)", "length_ang": 2.184, "bond_order": 0.37, "charge": -1.02, "hydrogen_bonds_accepted": 0, "angle_from_the_leaving_atom": 73}, {"atoms": "In6–O16", "group": "OH", "length_ang": 2.091, "bond_order": 0.51, "charge": -0.92, "hydrogen_bonds_accepted": 1, "angle_from_the_leaving_atom": 83}, {"atoms": "In6–O17", "group": "OH₂", "length_ang": 2.282, "bond_order": 0.28, "charge": -0.74, "hydrogen_bonds_accepted": 0, "angle_from_the_leaving_atom": 155}]}, {"point": "the products' complex", "molecules": "InH₁₁PO₉⁺ + GaH₄O₄⁻ + H₂O", "free_energy_at_25_C_kJ_per_mol": {"ωB97M-V": -94.1, "PBE0-D3(BJ)": -89.6, "r²SCAN-D4": -105.0, "LC-ωPBE-D3(BJ)": -93.1, "ωB97M-V in C-PCM": -113.7}, "energy_without_thermal_terms_by_ωB97M-V_kJ_per_mol": -167.8, "centre": "In6", "centre's_charge": 1.59, "centre's_neighbours": [{"atoms": "In6–O5", "group": "OH(Ga), which leaves", "length_ang": 4.038, "bond_order": 0, "charge": -0.87, "hydrogen_bonds_accepted": 1}, {"atoms": "In6–O4", "group": "OH", "length_ang": 2.063, "bond_order": 0.59, "charge": -1.0, "hydrogen_bonds_accepted": 0}, {"atoms": "In6–O7", "group": "OH₂", "length_ang": 2.245, "bond_order": 0.29, "charge": -0.74, "hydrogen_bonds_accepted": 0}, {"atoms": "In6–O8", "group": "OH₂", "length_ang": 2.254, "bond_order": 0.3, "charge": -0.73, "hydrogen_bonds_accepted": 0}, {"atoms": "In6–O9", "group": "OH₂", "length_ang": 2.306, "bond_order": 0.27, "charge": -0.72, "hydrogen_bonds_accepted": 0}, {"atoms": "In6–O14", "group": "O(P)", "length_ang": 2.126, "bond_order": 0.4, "charge": -1.01, "hydrogen_bonds_accepted": 0}, {"atoms": "In6–O17", "group": "OH₂", "length_ang": 2.223, "bond_order": 0.31, "charge": -0.75, "hydrogen_bonds_accepted": 0}]}], "barrier": {"at_25_C_kJ_per_mol": {"ωB97M-V": 43.6, "PBE0-D3(BJ)": 44.6, "r²SCAN-D4": 38.4, "LC-ωPBE-D3(BJ)": 45.3, "ωB97M-V in C-PCM": 39.5}, "range_over_the_methods_kJ_per_mol": 6.9, "that_range_as_percent_of_ωB97M-V's_barrier": 16, "by_ωB97M-V_it_runs": "from intermediate 1 to saddle 2", "its_parts_by_ωB97M-V_kJ_per_mol": {"energy_in_a_vacuum": 81.9, "the_continuum": -36.5, "zero_point_energy": -4.6, "thermal_enthalpy": -2.6, "minus_T_times_entropy": 5.5}, "the_same_rise_by_the_structures'_B3LYP-D4_kJ_per_mol": 51.9}, "rates": [{"celsius": 25, "barrier_by_ωB97M-V_kJ_per_mol": 43.6, "log10_of_the_rate_per_second_with_1_mol_per_L_of_etchant": {"ωB97M-V": 5.1, "PBE0-D3(BJ)": 5.0, "r²SCAN-D4": 6.1, "LC-ωPBE-D3(BJ)": 4.9, "ωB97M-V in C-PCM": 5.9}}, {"celsius": 80, "barrier_by_ωB97M-V_kJ_per_mol": 44.5, "log10_of_the_rate_per_second_with_1_mol_per_L_of_etchant": {"ωB97M-V": 6.3, "PBE0-D3(BJ)": 6.1, "r²SCAN-D4": 7.0, "LC-ωPBE-D3(BJ)": 6.0, "ωB97M-V in C-PCM": 6.9}}, {"celsius": 160, "barrier_by_ωB97M-V_kJ_per_mol": 46.0, "log10_of_the_rate_per_second_with_1_mol_per_L_of_etchant": {"ωB97M-V": 7.4, "PBE0-D3(BJ)": 7.3, "r²SCAN-D4": 8.0, "LC-ωPBE-D3(BJ)": 7.2, "ωB97M-V in C-PCM": 7.9}}], "another_path": {"mechanism": "binding first: the metal takes a new group, beside its waters or in place of one, and the bond breaks afterwards", "points": ["the reactants' complex", {"point": "saddle 3", "what": "Between the two ends of its descents, In6–O13 forms.", "unstable_mode_per_cm": "58i", "that_mode_mostly_changes": ["In6–O13"], "free_energy_at_25_C_kJ_per_mol": {"ωB97M-V": -49.5, "PBE0-D3(BJ)": -48.9, "r²SCAN-D4": -59.6, "LC-ωPBE-D3(BJ)": -47.5, "ωB97M-V in C-PCM": -41.1}, "energy_without_thermal_terms_by_ωB97M-V_kJ_per_mol": -138.2, "centre": "In6", "centre's_charge": 1.62, "centre's_neighbours": [{"atoms": "In6–O5", "group": "OH(Ga), which leaves", "length_ang": 2.164, "bond_order": 0.36, "charge": -0.85, "hydrogen_bonds_accepted": 0}, {"atoms": "In6–O7", "group": "OH₂", "length_ang": 2.231, "bond_order": 0.33, "charge": -0.74, "hydrogen_bonds_accepted": 0, "angle_from_the_leaving_atom": 152}, {"atoms": "In6–O8", "group": "OH", "length_ang": 2.046, "bond_order": 0.62, "charge": -0.99, "hydrogen_bonds_accepted": 0, "angle_from_the_leaving_atom": 105}, {"atoms": "In6–O9", "group": "OH₂", "length_ang": 2.211, "bond_order": 0.34, "charge": -0.74, "hydrogen_bonds_accepted": 0, "angle_from_the_leaving_atom": 86}, {"atoms": "In6–O13", "group": "OH(P)", "length_ang": 3.048, "bond_order": 0.07, "charge": -0.86, "hydrogen_bonds_accepted": 1, "angle_from_the_leaving_atom": 84}, {"atoms": "In6–O17", "group": "OH₂", "length_ang": 2.193, "bond_order": 0.35, "charge": -0.75, "hydrogen_bonds_accepted": 0, "angle_from_the_leaving_atom": 88}]}, {"point": "intermediate 2", "what": "an intermediate with the bond whole, and a new group other than water on the metal", "molecules": "GaInH₁₃PO₁₂ + 2 H₂O", "free_energy_at_25_C_kJ_per_mol": {"ωB97M-V": -67.4, "PBE0-D3(BJ)": -64.9, "r²SCAN-D4": -79.8, "LC-ωPBE-D3(BJ)": -65.8, "ωB97M-V in C-PCM": -71.3}, "energy_without_thermal_terms_by_ωB97M-V_kJ_per_mol": -152.3, "centre": "In6", "centre's_charge": 1.6, "centre's_neighbours": [{"atoms": "In6–O5", "group": "OH(Ga), which leaves", "length_ang": 2.155, "bond_order": 0.38, "charge": -0.86, "hydrogen_bonds_accepted": 0}, {"atoms": "In6–O7", "group": "OH₂", "length_ang": 2.274, "bond_order": 0.28, "charge": -0.73, "hydrogen_bonds_accepted": 0, "angle_from_the_leaving_atom": 94}, {"atoms": "In6–O8", "group": "OH", "length_ang": 2.076, "bond_order": 0.55, "charge": -0.94, "hydrogen_bonds_accepted": 1, "angle_from_the_leaving_atom": 176}, {"atoms": "In6–O9", "group": "OH₂", "length_ang": 2.227, "bond_order": 0.31, "charge": -0.74, "hydrogen_bonds_accepted": 0, "angle_from_the_leaving_atom": 84}, {"atoms": "In6–O13", "group": "OH(P)", "length_ang": 2.316, "bond_order": 0.25, "charge": -0.84, "hydrogen_bonds_accepted": 0, "angle_from_the_leaving_atom": 85}, {"atoms": "In6–O17", "group": "OH₂", "length_ang": 2.224, "bond_order": 0.32, "charge": -0.73, "hydrogen_bonds_accepted": 0, "angle_from_the_leaving_atom": 85}]}, {"point": "saddle 4", "what": "Between the two ends of its descents, H30 moves from O15 to O8 and H32 moves from O13 to O15.", "unstable_mode_per_cm": "741i", "that_mode_mostly_changes": ["O13–H32", "O15–H32"], "free_energy_at_25_C_kJ_per_mol": {"ωB97M-V": -62.0, "PBE0-D3(BJ)": -64.6, "r²SCAN-D4": -82.8, "LC-ωPBE-D3(BJ)": -64.6, "ωB97M-V in C-PCM": -66.3}, "energy_without_thermal_terms_by_ωB97M-V_kJ_per_mol": -140.1, "centre": "In6", "centre's_charge": 1.6, "centre's_neighbours": [{"atoms": "In6–O5", "group": "OH(Ga), which leaves", "length_ang": 2.169, "bond_order": 0.37, "charge": -0.87, "hydrogen_bonds_accepted": 0}, {"atoms": "In6–O7", "group": "OH₂", "length_ang": 2.237, "bond_order": 0.31, "charge": -0.74, "hydrogen_bonds_accepted": 0, "angle_from_the_leaving_atom": 85}, {"atoms": "In6–O8", "group": "OH", "length_ang": 2.103, "bond_order": 0.5, "charge": -0.91, "hydrogen_bonds_accepted": 1, "angle_from_the_leaving_atom": 177}, {"atoms": "In6–O9", "group": "OH₂", "length_ang": 2.265, "bond_order": 0.28, "charge": -0.73, "hydrogen_bonds_accepted": 0, "angle_from_the_leaving_atom": 94}, {"atoms": "In6–O13", "group": "O(P)", "length_ang": 2.226, "bond_order": 0.32, "charge": -0.93, "hydrogen_bonds_accepted": 1, "angle_from_the_leaving_atom": 87}, {"atoms": "In6–O17", "group": "OH₂", "length_ang": 2.227, "bond_order": 0.32, "charge": -0.74, "hydrogen_bonds_accepted": 0, "angle_from_the_leaving_atom": 85}], "other_changing_bonds": [{"atoms": "O8–H30", "length_ang": 1.5, "bond_order": 0.21}, {"atoms": "O13–H32", "length_ang": 1.222, "bond_order": 0.4}, {"atoms": "O15–H30", "length_ang": 1.047, "bond_order": 0.62}, {"atoms": "O15–H32", "length_ang": 1.196, "bond_order": 0.43}]}, "intermediate 1", "saddle 2", "the products' complex"], "barrier_at_25_C_kJ_per_mol": {"ωB97M-V": 43.6, "PBE0-D3(BJ)": 44.6, "r²SCAN-D4": 38.4, "LC-ωPBE-D3(BJ)": 45.3, "ωB97M-V in C-PCM": 46.3}}, "other_minima": [{"point": "intermediate 3", "what": "an intermediate with the bond whole, and a new group other than water on the metal", "molecules": "GaInH₁₁PO₁₁ + 3 H₂O", "free_energy_at_25_C_kJ_per_mol": {"ωB97M-V": -88.7, "PBE0-D3(BJ)": -85.2, "r²SCAN-D4": -98.2, "LC-ωPBE-D3(BJ)": -88.4, "ωB97M-V in C-PCM": -94.7}, "energy_without_thermal_terms_by_ωB97M-V_kJ_per_mol": -168.0, "centre": "In6", "centre's_charge": 1.61, "centre's_neighbours": [{"atoms": "In6–O5", "group": "OH(Ga), which leaves", "length_ang": 2.188, "bond_order": 0.34, "charge": -0.84, "hydrogen_bonds_accepted": 1}, {"atoms": "In6–O7", "group": "OH₂", "length_ang": 2.21, "bond_order": 0.33, "charge": -0.73, "hydrogen_bonds_accepted": 0, "angle_from_the_leaving_atom": 171}, {"atoms": "In6–O8", "group": "OH₂", "length_ang": 2.199, "bond_order": 0.33, "charge": -0.72, "hydrogen_bonds_accepted": 0, "angle_from_the_leaving_atom": 87}, {"atoms": "In6–O9", "group": "OH₂", "length_ang": 2.197, "bond_order": 0.33, "charge": -0.74, "hydrogen_bonds_accepted": 0, "angle_from_the_leaving_atom": 88}, {"atoms": "In6–O10", "group": "O(P)", "length_ang": 2.213, "bond_order": 0.35, "charge": -1.03, "hydrogen_bonds_accepted": 1, "angle_from_the_leaving_atom": 89}, {"atoms": "In6–O13", "group": "O(P)", "length_ang": 2.204, "bond_order": 0.35, "charge": -1.05, "hydrogen_bonds_accepted": 0, "angle_from_the_leaving_atom": 96}]}], "ways_into_side_wells": [{"from": "intermediate 1", "to": "intermediate 3", "point": "saddle 5", "what": "Between the two ends of its descents, In6–O10 forms.", "unstable_mode_per_cm": "61i", "that_mode_mostly_changes": ["In6–O10"], "free_energy_at_25_C_kJ_per_mol": {"ωB97M-V": -63.4, "PBE0-D3(BJ)": -55.6, "r²SCAN-D4": -71.3, "LC-ωPBE-D3(BJ)": -60.4, "ωB97M-V in C-PCM": -68.5}, "energy_without_thermal_terms_by_ωB97M-V_kJ_per_mol": -148.7, "centre": "In6", "centre's_charge": 1.6, "centre's_neighbours": [{"atoms": "In6–O5", "group": "OH(Ga), which leaves", "length_ang": 2.144, "bond_order": 0.37, "charge": -0.85, "hydrogen_bonds_accepted": 0}, {"atoms": "In6–O7", "group": "OH", "length_ang": 2.067, "bond_order": 0.55, "charge": -0.93, "hydrogen_bonds_accepted": 1, "angle_from_the_leaving_atom": 105}, {"atoms": "In6–O8", "group": "OH₂", "length_ang": 2.233, "bond_order": 0.31, "charge": -0.74, "hydrogen_bonds_accepted": 0, "angle_from_the_leaving_atom": 92}, {"atoms": "In6–O9", "group": "OH₂", "length_ang": 2.256, "bond_order": 0.3, "charge": -0.73, "hydrogen_bonds_accepted": 0, "angle_from_the_leaving_atom": 85}, {"atoms": "In6–O10", "group": "O(P)", "length_ang": 2.78, "bond_order": 0.1, "charge": -1.02, "hydrogen_bonds_accepted": 2, "angle_from_the_leaving_atom": 76}, {"atoms": "In6–O13", "group": "O(P)", "length_ang": 2.106, "bond_order": 0.46, "charge": -1.03, "hydrogen_bonds_accepted": 0, "angle_from_the_leaving_atom": 135}]}], "net_reaction": {"about": "That bond's reaction with the neutral reagent, between separate molecules in the continuum with no explicit water, each at 1 mol/L but for water, which is pure. The form of [OH][Ga]([OH])(<-[OH2])[O][In]([OH])([OH])<-[OH2] that is used has OH(Ga) and OH(Ga)(In) in place of the named form's O(Ga)(In) and OH₂(Ga), since none was found that is clearly lower by ωB97M-V. Against eight measured equilibria, ωB97M-V's net reactions are 28 kJ/mol (109%) too favourable for the four in which HF replaces a borate's OH, and 6 (47%) off on average for the rest.", "smiles": "O=P(O)(O)O + [OH][Ga]([OH])(<-[OH2])[O][In]([OH])([OH])<-[OH2] >> O=P(O)(O)[O][In]([OH])([OH])<-[OH2] + [OH][Ga]([OH])([OH])<-[OH2]", "free_energy_at_25_C_kJ_per_mol": {"ωB97M-V": -10.4, "PBE0-D3(BJ)": -9.1, "r²SCAN-D4": -6.0, "LC-ωPBE-D3(BJ)": -11.0, "CCSD(T)": -12.6, "ωB97M-V in C-PCM": 4.4}, "energy_without_thermal_terms_by_ωB97M-V_kJ_per_mol": -3.1}, "other_saddles_or_held_points": {"about": "These are the structures' own B3LYP-D4 energies, with no thermal terms, above the reactants' complex. None is on the paths above.", "list": [{"between": ["the products' complex", "intermediate 3"], "is_a_saddle": true, "energy_kJ_per_mol": 65.8, "changing_bonds_ang": ["O–In 2.70"]}]}, "starts_in_the_search": 10570, "series": ["In(OH)₂(H₂O) bound to a metal through O, in which what changes is the group that leaves", "In(OH)₂(H₂O)–OGa(OH)₂(H₂O) with each etchant"], "structures_ang": {"the separate cluster": ["O -1.987 -0.583 0.917", "Ga -0.627 -1.515 0.079", "O 0.881 -1.516 1.182", "O -0.945 -3.170 -0.645", "O -0.030 -0.272 -1.271", "In 0.489 1.699 -0.593", "O 1.682 2.751 -1.837", "O -1.184 2.180 0.454", "O 1.909 0.827 0.859", "H -1.589 1.315 0.685", "H 0.701 -1.820 2.084", "H -1.794 -3.199 -1.111", "H 0.607 -0.650 -1.900", "H 1.179 3.491 -2.214", "H -2.852 -0.763 0.518", "H 1.988 1.332 1.686", "H 1.570 -0.108 1.108"], "the reactants' complex": ["O 2.143 0.925 -2.398", "Ga 1.139 1.567 -0.989", "O 1.668 2.958 0.105", "O -0.605 1.820 -1.637", "O 0.799 0.145 0.216", "In -0.606 0.278 1.838", "O 0.724 2.021 2.416", "O -1.739 0.345 3.555", "O -1.899 1.721 0.650", "O -1.399 -0.462 -2.806", "P -0.408 -1.710 -2.664", "O -0.148 -1.943 -1.178", "O 0.960 -1.260 -3.355", "O -0.976 -2.848 -3.439", "O 1.072 -3.223 0.899", "O 0.667 -1.343 2.727", "O -1.787 -1.387 0.820", "H 3.070 0.766 -2.163", "H 2.624 3.116 0.088", "H 0.257 2.709 2.917", "H -0.715 2.586 -2.220", "H 1.128 2.472 1.612", "H -2.345 1.100 3.516", "H -1.531 1.819 -0.282", "H -2.812 1.403 0.554", "H -1.110 0.393 -2.366", "H -1.304 -1.666 -0.012", "H 2.012 -3.379 0.721", "H 0.570 -0.664 -0.311", "H 0.703 -2.861 0.057", "H 0.844 -2.077 2.061", "H 1.423 -0.454 -2.967", "H 0.255 -1.768 3.497", "H -2.671 -1.100 0.539"], "saddle 1": ["O -0.112 2.670 -0.266", "Ga 1.390 1.623 0.068", "O 2.422 1.466 -1.466", "O 2.137 2.120 1.685", "O 0.646 -0.101 0.341", "In -1.427 -0.606 0.318", "O -1.707 1.379 1.533", "O -3.319 -1.387 0.290", "O -1.949 1.019 -1.270", "O 1.287 -0.197 -3.118", "P 0.558 -1.478 -2.535", "O 0.444 -2.423 -3.823", "O -0.868 -1.184 -2.128", "O 1.388 -2.111 -1.442", "O -1.134 -1.218 2.559", "O 0.278 1.007 3.392", "O -0.588 -2.826 0.322", "H -1.305 1.761 -1.122", "H 3.341 1.218 -1.285", "H -1.294 2.086 0.980", "H 3.029 1.759 1.805", "H -1.120 1.350 2.327", "H 1.300 -2.690 -4.201", "H 0.072 3.608 -0.423", "H -1.591 0.492 -2.017", "H 1.746 0.421 -2.448", "H 1.023 1.408 2.870", "H -0.520 -0.582 2.997", "H 1.162 -0.794 -0.130", "H -3.872 -0.851 -0.298", "H 0.184 -2.819 -0.299", "H -0.687 -2.080 2.574", "H 0.320 1.399 4.277", "H -1.232 -3.439 -0.068"], "intermediate 1": ["O -0.301 -2.844 -0.215", "Ga -1.796 -1.828 -0.695", "O -3.258 -2.930 -0.806", "O 0.880 2.980 0.806", "O -1.917 -0.472 0.614", "In -0.560 1.256 0.771", "O -1.994 2.397 1.739", "O -1.330 1.736 -1.304", "O 3.190 2.785 -0.457", "O 2.000 -1.929 -1.057", "P 1.866 -0.353 -1.209", "O 3.225 0.244 -1.383", "O 1.038 -0.101 -2.541", "O 1.070 0.139 -0.009", "O 0.249 0.382 2.695", "O -1.465 -0.763 -2.202", "O 0.523 -2.231 2.325", "H -1.938 -1.053 -2.997", "H -4.045 -2.453 -1.111", "H 1.753 2.894 0.308", "H 0.492 3.831 0.547", "H 0.340 -0.616 2.602", "H -0.683 2.219 -1.844", "H 3.920 2.897 0.171", "H 3.275 1.854 -0.797", "H -2.108 -0.829 1.495", "H -1.576 3.184 2.119", "H 0.001 -2.762 2.945", "H -0.423 -3.792 -0.372", "H -0.350 0.531 3.444", "H 0.075 -0.400 -2.481", "H -1.478 0.865 -1.773", "H 1.131 -2.353 -0.749", "H 0.195 -2.486 1.424"], "saddle 2": ["O -0.304 -2.993 -0.653", "Ga 0.431 -2.810 1.060", "O 2.290 -2.842 0.867", "O -0.065 -4.184 2.194", "O -0.122 -1.129 1.653", "In -0.976 0.705 -0.228", "O -1.620 -0.986 -1.423", "O -2.425 -0.129 1.376", "O -3.036 1.708 -0.601", "O 2.109 1.048 1.247", "P 2.374 0.528 -0.237", "O 3.098 1.561 -1.054", "O 1.030 0.075 -0.817", "O 3.325 -0.713 -0.061", "O 1.457 3.473 -1.950", "O -0.240 2.074 1.170", "O -0.761 2.053 -2.057", "H -1.120 -1.850 -1.128", "H 2.897 -1.566 0.336", "H -1.683 -0.633 1.815", "H -0.967 -4.059 2.524", "H -0.738 -3.848 -0.784", "H -2.707 0.555 2.005", "H -3.808 1.128 -0.492", "H -3.102 2.082 -1.495", "H 2.736 -3.094 1.690", "H -2.570 -1.166 -1.331", "H 2.114 2.810 -1.599", "H 0.079 2.609 -2.021", "H 1.404 4.166 -1.274", "H 1.211 1.547 1.308", "H -0.211 2.962 0.779", "H 0.599 -0.619 2.054", "H -0.698 1.535 -2.876"], "the products' complex": ["O 0.961 -3.267 -0.292", "Ga -0.888 -2.990 -0.433", "O -1.793 -4.543 -0.863", "O -2.068 3.180 0.928", "O -1.648 -2.284 1.114", "In -0.763 1.620 0.582", "O 0.591 2.324 2.228", "O -2.011 0.724 -1.068", "O 0.504 2.948 -0.814", "O 2.598 -1.324 -0.492", "P 1.760 -0.035 -0.831", "O 2.659 1.159 -0.983", "O 1.042 -0.296 -2.220", "O 0.686 0.100 0.253", "O 3.083 2.465 1.374", "O -1.110 -1.661 -1.748", "O -1.677 0.136 1.961", "H -1.559 -2.005 -2.534", "H -1.298 -5.076 -1.503", "H 1.555 2.394 1.945", "H -2.969 2.900 0.710", "H 3.030 1.968 0.518", "H -2.008 1.251 -1.883", "H 0.087 3.123 -1.673", "H 1.367 2.509 -1.013", "H -1.576 -2.887 1.868", "H 0.343 3.198 2.570", "H -2.599 0.341 2.182", "H 1.182 -3.892 0.415", "H 3.706 1.967 1.924", "H 0.208 -0.868 -2.126", "H -1.710 -0.200 -1.331", "H 1.982 -2.150 -0.379", "H -1.667 -0.827 1.612"], "saddle 3": ["O 1.113 -0.883 -1.857", "Ga -0.714 -1.037 -2.210", "O -1.467 0.664 -2.380", "O -1.059 -2.261 -3.522", "O -1.368 -1.539 -0.492", "In -1.315 -0.348 1.313", "O -0.519 1.349 2.524", "O -2.911 -0.999 2.415", "O -2.222 1.249 0.082", "O 0.418 2.456 -1.946", "P 0.903 2.496 -0.428", "O 2.192 3.244 -0.371", "O 1.098 0.948 -0.023", "O -0.217 2.995 0.475", "O 2.077 0.446 2.540", "O 1.569 -2.816 -0.014", "O 0.385 -1.563 1.979", "H 1.665 -0.767 -2.644", "H -2.027 0.781 -3.163", "H -0.370 2.101 1.874", "H -1.979 -2.215 -3.825", "H 0.385 1.133 2.848", "H -2.608 -1.270 3.295", "H -1.655 2.062 0.197", "H -2.111 1.036 -0.892", "H -0.338 1.822 -2.143", "H 1.103 -0.977 2.332", "H 2.069 0.697 1.592", "H -1.175 -2.468 -0.286", "H 2.987 0.539 2.857", "H 2.512 -2.946 0.167", "H 1.233 0.287 -0.779", "H 1.525 -2.143 -0.741", "H 0.820 -2.072 1.224"], "intermediate 2": ["O 3.500 2.426 -0.438", "Ga 1.704 2.217 -0.154", "O 0.867 3.374 1.042", "O 0.799 2.027 -1.788", "O 1.202 0.575 0.650", "In -0.874 0.050 0.895", "O -1.570 1.364 -0.826", "O -2.849 -0.576 1.032", "O -0.946 1.880 2.162", "O 0.712 -0.424 -2.794", "P 0.807 -1.654 -1.791", "O 0.656 -2.909 -2.576", "O -0.478 -1.480 -0.798", "O 1.993 -1.489 -0.869", "O -2.971 -1.850 -1.311", "O 1.899 -2.682 1.557", "O -0.147 -1.334 2.477", "H 3.956 2.725 0.362", "H 0.615 4.225 0.653", "H -2.093 0.847 -1.461", "H 0.959 2.725 -2.441", "H -0.772 1.698 -1.331", "H -2.964 -1.154 1.802", "H -0.308 2.570 1.773", "H -1.826 2.291 2.183", "H 0.796 0.499 -2.396", "H 0.628 -1.902 2.155", "H -1.394 -1.736 -1.163", "H 1.642 -0.177 0.175", "H -3.115 -1.446 -0.406", "H 1.969 -2.337 0.628", "H -3.296 -2.761 -1.252", "H 1.732 -3.632 1.467", "H -0.833 -1.951 2.782"], "saddle 4": ["O 0.939 3.244 1.103", "Ga 1.716 2.141 -0.179", "O 0.742 2.052 -1.786", "O 3.515 2.440 -0.357", "O 1.232 0.464 0.554", "In -0.861 -0.025 0.841", "O -0.910 1.760 2.189", "O -2.865 -0.616 1.081", "O -1.589 1.436 -0.730", "O 0.503 -0.377 -2.890", "P 0.541 -1.640 -1.905", "O 0.300 -2.860 -2.732", "O -0.667 -1.416 -0.886", "O 1.817 -1.579 -1.078", "O -2.947 -2.143 -0.917", "O 1.757 -2.900 1.266", "O -0.126 -1.464 2.372", "H 0.688 4.119 0.774", "H 0.901 2.773 -2.413", "H -0.219 2.424 1.847", "H 3.879 1.962 -1.117", "H -0.669 1.560 3.108", "H -2.996 -1.073 1.926", "H -2.018 2.215 -0.342", "H -0.803 1.782 -1.250", "H 0.639 0.520 -2.465", "H 0.614 -2.046 1.996", "H -3.468 -1.756 -1.640", "H 1.614 -0.277 0.012", "H -3.103 -1.551 -0.068", "H 1.836 -2.461 0.374", "H -1.794 -1.855 -1.059", "H 2.621 -2.784 1.689", "H -0.819 -2.069 2.684"], "intermediate 3": ["O -1.248 2.833 -0.075", "Ga 0.343 2.487 0.837", "O 1.858 2.596 -0.233", "O 0.603 3.487 2.360", "O 0.056 0.656 1.260", "In -0.679 -0.750 -0.247", "O -1.527 -2.350 -1.513", "O -1.475 -1.934 1.427", "O -2.383 0.594 -0.584", "O 1.392 -1.486 -0.510", "P 1.701 -0.587 -1.761", "O 2.188 -1.377 -2.944", "O 0.357 0.168 -1.963", "O 2.815 0.477 -1.375", "O 2.309 -0.707 1.924", "O 0.109 -3.067 -3.441", "O -1.845 0.029 3.140", "H -1.150 3.462 -0.805", "H 2.450 1.298 -0.889", "H -1.724 -1.318 2.182", "H -0.192 3.497 2.915", "H -0.924 -2.614 -2.284", "H -2.261 -2.461 1.204", "H -2.029 1.545 -0.420", "H -3.115 0.456 0.040", "H 2.552 3.145 0.163", "H -2.385 -2.111 -1.903", "H 3.113 -0.171 1.853", "H -1.128 0.458 2.615", "H 2.162 -1.073 1.017", "H -0.251 -2.869 -4.319", "H 0.908 -2.480 -3.347", "H 0.881 0.256 1.642", "H -1.480 -0.087 4.031"], "saddle 5": ["O 0.983 1.405 1.867", "Ga -0.746 0.298 2.176", "O 0.320 -1.131 2.751", "O -1.535 1.540 3.278", "O -0.966 0.339 0.278", "In 0.212 -0.758 -1.139", "O -0.883 -2.461 -1.554", "O 1.293 -1.851 0.481", "O -0.829 0.513 -2.684", "O 1.729 1.511 -0.609", "P 2.761 0.846 -1.532", "O 4.132 0.640 -0.978", "O 2.083 -0.464 -2.058", "O 2.946 1.801 -2.829", "O -0.197 2.922 -1.832", "O -2.230 -2.956 0.704", "O -2.503 -0.829 2.225", "H 1.341 1.411 0.921", "H 2.109 2.003 -3.281", "H 0.961 -1.625 1.421", "H -0.936 2.283 3.440", "H -1.766 -2.780 -0.168", "H 2.248 -1.676 0.475", "H 1.719 1.139 2.441", "H -0.499 0.348 -3.582", "H -0.214 -1.852 3.115", "H -1.491 -2.290 -2.290", "H 0.570 2.519 -1.344", "H -2.434 -1.658 1.653", "H 0.195 3.546 -2.461", "H -0.643 1.483 -2.489", "H -3.063 -3.393 0.473", "H -1.900 0.302 0.018", "H -2.769 -1.121 3.112"]}, "run_times": ["search by a learned potential (OrbMol-v2) plus a model of solvation (34 atoms): 1,039 s on 32 vCPUs (Intel Xeon).", "convergence of saddles, with the descents to their ends, by B3LYP-D4 in C-PCM water, in PySCF, 14 runs (34 atoms): 573 to 2,380 s each on 16 vCPUs (AMD EPYC, Intel Xeon).", "relaxation of the lowest candidates by B3LYP-D4 in C-PCM water, in PySCF, 9 runs (34 atoms): 359 to 1,244 s each on 16 vCPUs (AMD EPYC, Intel Xeon).", "search by a learned potential (OrbMol-v2) plus a model of solvation, 9 runs (15 to 34 atoms): 76 to 2,528 s each on 16 vCPUs (AMD EPYC, Intel Xeon).", "vibrations by B3LYP-D4 in C-PCM water, in PySCF, 24 runs (34 atoms): 729 to 1,803 s each on 32 vCPUs (AMD EPYC, Intel Xeon).", "def2-TZVPD single points in PySCF, in four functionals in SMD water, and in ωB97M-V also in C-PCM and a vacuum, 21 runs (34 atoms): 736 to 1,378 s each on 16 vCPUs (AMD EPYC, Intel Xeon).", "relaxation of the lowest candidates by B3LYP-D4 in C-PCM water, in PySCF, 7 runs (15 to 17 atoms): 57 to 318 s each on 8 vCPUs (AMD EPYC, Intel Xeon).", "vibrations by B3LYP-D4 in C-PCM water, in PySCF, 6 runs (15 to 17 atoms): 212 to 349 s each on 16 vCPUs (AMD EPYC, Intel Xeon).", "def2-TZVPD single points in PySCF, in four functionals in SMD water, and in ωB97M-V also in C-PCM and a vacuum, 8 runs (8 to 17 atoms): 104 to 508 s each on 4 vCPUs (AMD EPYC, Intel Xeon).", "relaxation of the lowest candidates by B3LYP-D4 in C-PCM water, in PySCF, 4 runs (8 to 17 atoms): 66 to 276 s each on 4 vCPUs (AMD EPYC, Intel Xeon).", "search by a learned potential (OrbMol-v2) plus a model of solvation, 2 runs (8 to 10 atoms): 161 to 220 s each on 4 vCPUs (AMD EPYC).", "vibrations by B3LYP-D4 in C-PCM water, in PySCF, 2 runs (8 to 10 atoms): 79 to 166 s each on 4 vCPUs (AMD EPYC)."]}